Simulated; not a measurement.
{"formula": "V12Si3P", "space_group": "Pmmm", "property": "electric field gradients and quadrupole couplings", "method": {"name": "r²SCAN", "program": "dft", "known_error": "In our tests on 74 crystals, none a known magnet or with a U, 83 quadrupole couplings lay typically 10% from the measured ones, but small ones can be far off, and in four salts with nearly degenerate d orbitals Fe's Mössbauer splittings were mostly 1.6 to 3 times too large."}, "notes": ["The gradients are for atoms at rest. Vzz is the tensor's principal value of largest size. A coupling is the size of eQVzz/h, for the isotope's tabulated quadrupole moment Q (Stone, IAEA, INDC(NDS)-0833, 2021). A site's number counts its element's sites in the structure's order.", "The gradients are those of the magnetic state, whose order, uneven filling of the orbitals or slight distortion can give a site a gradient or an asymmetry that the structure's symmetry forbids. Where it makes a site's atoms differ, the largest is given. An NQR line leaves out the hyperfine field of that order, which would split it."], "caution": "Some of these results are doubtful; see the notes after them.", "values": {"sites": {"V1": {"Vzz_1e21_V_per_m2": 2.89, "asymmetry": 0.16, "Vzz_axis": "along a (towards a neighbouring V)", "isotope": "51V", "quadrupole_coupling_size_MHz": 3.63, "highest_NQR_line_MHz": 0.775}, "V2": {"Vzz_1e21_V_per_m2": -2.28, "asymmetry": 0.49, "Vzz_axis": "along c", "isotope": "51V", "quadrupole_coupling_size_MHz": 2.86, "highest_NQR_line_MHz": 0.599}, "V3": {"Vzz_1e21_V_per_m2": 2.47, "asymmetry": 0.0, "Vzz_axis": "along c (towards a neighbouring V)", "isotope": "51V", "quadrupole_coupling_size_MHz": 3.11, "highest_NQR_line_MHz": 0.666}, "V4": {"Vzz_1e21_V_per_m2": -2.17, "asymmetry": 0.64, "Vzz_axis": "along b", "isotope": "51V", "quadrupole_coupling_size_MHz": 2.73, "highest_NQR_line_MHz": 0.56}, "V5": {"Vzz_1e21_V_per_m2": 2.41, "asymmetry": 0.49, "Vzz_axis": "at 13° to its shortest bond (to V)", "isotope": "51V", "quadrupole_coupling_size_MHz": 3.03, "highest_NQR_line_MHz": 0.634}, "Si1": {"Vzz_1e21_V_per_m2": 0.29, "asymmetry": 0.43}, "Si2": {"Vzz_1e21_V_per_m2": 0.02}, "P": {"Vzz_1e21_V_per_m2": -0.31, "asymmetry": 0.38}}}, "structure": {"cell": {"a": 4.658, "b": 4.657, "c": 9.323}, "sites": [["V", "2i", 0.2505, 0, 0], ["V", "2j", 0.2528, 0, 0.5], ["V", "2r", 0, 0.5, 0.1247], ["V", "2r", 0, 0.5, 0.3771], ["V", "4v", 0.5, 0.2525, 0.2527], ["Si", "1f", 0.5, 0.5, 0], ["Si", "2q", 0, 0, 0.2504], ["P", "1h", 0.5, 0.5, 0.5]], "relaxed_in": "r²SCAN", "starting_structure": "a guess, made by putting other elements into another crystal's structure, and relaxing or resizing it with learned potentials"}, "ground_state": {"method": "r²SCAN", "program": "dft", "energy_above_hull_meV_per_atom": 5, "magnetic_order": "ferromagnetic", "kind_of_order_is_decided_in_this_method": false}, "notes_on_the_results": {"notes": ["By Löwdin's projections, V1's d orbitals hold 4.07 electrons, and dxy + dx²−y² − (dxz + dyz)/2 − dz² is −0.10, with z along the axis of Vzz; V3's d orbitals hold 4.07 electrons, and dxy + dx²−y² − (dxz + dyz)/2 − dz² is −0.09, with z along the axis of Vzz; V5's d orbitals hold 4.08 electrons, and dxy + dx²−y² − (dxz + dyz)/2 − dz² is −0.08, with z along the axis of Vzz. These counts move charge from anions to cations, so they compare only between sites with like neighbours, and to about 0.03 electron. A positive imbalance makes Vzz more positive, but uneven p orbitals, which aren't counted, often outweigh it.", "At Si1, Si2 and P, a coarser mesh of k-points may change the gradient by up to a quarter, or by 0.04 × 10²¹ V/m² where it is small.", "At Si2 the asymmetry comes out as 0.54. Only Vzz is given as a value, and it shows only that the gradient is near zero, since in a metal so small a one may be mostly the k-mesh's noise.", "The remaining notes are on the crystal's structure and ground state.", "The magnetic order is undecided, since the lowest states are too close to rank with confidence. DFT often gives a metal weak moments that the real one lacks, so this one's may not be real."]}, "run_times": {"this_property": ["r²SCAN single point with electric field gradients, 2 runs (16 atoms, spin-polarised): 50 s (448 k-points) and 96 s (900 k-points) on 16 vCPUs.", "r²SCAN single point (16 atoms, 448 k-points, spin-polarised): 63 s on 16 vCPUs (AMD EPYC).", "Together these used 56 vCPU-minutes."]}}